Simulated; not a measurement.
{"formula": "BaAmF5", "space_group": "C2/c", "property": "altermagnetism and spin splitting", "method": {"name": "r²SCAN", "program": "dft", "known_error": "Its classing of a given order agreed with a second analysis for all 137 antiferromagnets in our tests, so it is as sure as the calculated order and structure."}, "notes": ["These values belong to the calculated collinear order, which may well not be the real one, and another order would have others.", "In the calculated order, spins are opposed in all of the Am–Am pairs at 3.90 Å and in none at 4.51 Å. The real crystal's pattern can be another.", "The values leave out spin–orbit coupling.", "The remaining notes are on the crystal's structure and ground state.", "One compound that might be among its lowest competing phases, Ba₄Am₃F₁₇ (structure by analogy, space group P1, with 48 atoms in its primitive cell), went uncalculated, so the energy above the hull may be too low.", "Nearly all the compounds of Am from which the hull is built are copies of like elements' compounds, so a missing competing phase is likelier than usual.", "A partly filled 5f shell has several states in r²SCAN, and a calculation can end in one that is up to 0.1 eV per atom above the lowest, with another gap and another ranking of the magnetic orders. In our tests against measurement, r²SCAN bound trivalent americium too weakly, by about 0.8 eV for each Am atom, and tetravalent by 0.4. So it can make americium divalent where it really isn't.", "The moments on americium are the spins alone, without the orbital moment. In trivalent americium, the usual kind, the orbital moment cancels the spin, so americium may really have no moment.", "r²SCAN puts the filled 5f levels of americium too high and the empty ones too low, so the real gap may be much wider than r²SCAN's, as it was by 1.5 to 2 eV in our tests of three dioxides.", "With spin–orbit coupling a gap in r²SCAN is usually too narrow, so it needn't be nearer the real one than the gap without.", "r²SCAN can choose the wrong magnetic order, or give one to a crystal that really has none."], "values": {"is_altermagnet": false, "largest_spin_moment_within_a_sphere_μB": 5.46}, "structure": {"cell": {"a": 4.506, "b": 16.578, "c": 6.026, "beta": 92.91}, "sites": [["Ba", "4e", 0, 0.176, 0.25], ["Am", "4e", 0, 0.4254, 0.25], ["F", "4e", 0, 0.8797, 0.25], ["F", "8f", 0.0133, 0.3121, 0.0061], ["F", "8f", 0.2273, 0.4606, 0.6007]], "relaxed_in": "r²SCAN", "starting_structure": "a guess, made by putting other elements into another crystal's structure, with its cell estimated from like compounds, by learned potentials and a fit to DFT's volumes"}, "ground_state": {"method": "r²SCAN", "program": "dft", "energy_above_hull_meV_per_atom": 0, "magnetic_order": "antiferromagnetic"}, "notes_on_the_results": {"notes": ["It isn't an altermagnet, since an inversion takes one spin's atoms to the other's, which makes the two spins' bands the same at every k-point. None of the orders that were searched is one."]}}